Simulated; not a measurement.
{"layers_of": "NH", "formula": "HN", "series": "Only the coverage changes.", "face": "NiAl(110)", "about": "Part of a network of reactions for the thermal atomic layer deposition of NiAl on itself. The slab was cut from the crystal at rev-vdW-DF2's lattice (a = 2.881 Å), and is 6.2 Å thick, with its lowest 50% of atoms held and Al and Ni outermost. In rev-vdW-DF2 it had the lowest surface energy of 8 endings of 5 low-index faces that aren't polar, each in its smallest cell, at chemical potentials midway between those of the film's equilibria with its two neighbouring solids. In rev-vdW-DF2's tests of this slab with Cl, CO and an adatom, a finer k-mesh than the energies' moved an energy of adsorption by up to 0.02 eV (1.2%), a wider cell (where the site was the same) by 0.01 eV (1.1%), and more held layers by 0.04 eV (2.9%), where the percentages are of those energies' mean size.", "method": "Plane-wave PAW DFT in our DFT code. rev-vdW-DF2 made the structures and vibrations, from starts that learned potentials proposed, and r²SCAN+rVV10, optB88-vdW and RPBE are single points on those structures. optB88-vdW is close kin to rev-vdW-DF2, so their agreement shows little. RPBE has no dispersion, so it binds large fragments too weakly, to the slab and to each other. A star marks what is adsorbed. Energies are electronic, with no zero-point energy unless they say so. PET-MAD ran with D3 dispersion. The slab is Al32Ni32, with its lowest 32 atoms held, in a cell of 0.94 nm² by 22.5 Å, with a dipole correction. Its k-mesh is 2×2 shifted for structures and 3×3 for energies, which are extrapolated from a Gaussian smearing of 0.2 eV. Each energy had a search for lower electronic states. rev-vdW-DF2's also tested for a magnet, and the other methods have spin only where it found one. Each layer is the lowest that was found with every copy whole and touching the slab, and with no atom of the slab over about 1.8 Å from its site. It has to repeat with the cell, so an order that doesn't fit is missed. Copies may not come within bonding distance, of about 1.25 single bonds, except by metal, Si or B atoms, or as bare P. Nothing here tests a layer against breaking up, or against a compound of the film.", "known_errors": ["Against 9 binding energies of H, O and small molecules on Ru, Rh and Ir, derived from measurements, the mean absolute error was 0.33 eV (29% of the mean size) in rev-vdW-DF2, 0.49 (43%) in r²SCAN+rVV10, 0.33 (29%) in optB88-vdW and 0.29 (25%) in RPBE. In rev-vdW-DF2, all of them were too strong. RPBE's error is mostly that of NH₃ and two alkanes, which it binds too weakly or not at all. In rev-vdW-DF2, 7 differences between them of over 0.2 eV (0.61 on average) were 25% off, and 100% had the right sign. So rev-vdW-DF2 missed our pass mark (0.2 eV and 25%, with differences under 50% off and 85% right in sign). Trends between faces are barely tested. No measured case had a halogen, a precursor or a large ligand, or was on Mo or a compound.", "Against the 7 densest layers seen in vacuum on Ru and Rh, the mean absolute error was 0.10 of a layer (17% of the mean size) in rev-vdW-DF2, 0.14 (23%) in r²SCAN+rVV10, 0.10 (17%) in optB88-vdW and 0.08 (14%) in RPBE. Ours end where one more molecule binds by under 30 kT, partly at assumed temperatures, and Cl's and Br's were 56% and 31% too dense in rev-vdW-DF2, though slow sticking may limit the measured ones. Against 2 measured falls of binding with coverage on Ru, the mean absolute error was 0.18 eV (41% of the mean size) in rev-vdW-DF2, 0.15 (34%) in r²SCAN+rVV10, 0.18 (40%) in optB88-vdW and 0.07 (16%) in RPBE. So rev-vdW-DF2 met our pass mark (20% in the layers, and 0.2 eV and 50% in the falls). No measured case was of a large ligand, or on Mo or a compound.", "For 42 random fragments and faces, a search twice as long from another seed differed by 0.010 eV a copy on average over 216 counts (4% of their mean change with coverage), and 0.24 at worst, where no atom of the slab had moved by over 0.8 Å. Where one had, it was 0.037 eV a copy on average over 69 counts (11% of their mean change with coverage), and 0.23 at worst.", "In 54 random cases with no spin in the narrower cells, VASP's r²SCAN+rVV10 gave the changes in a copy's mean energy with coverage within 0.011 eV of this program's on average (2.4% of their mean size), and 0.05 eV at worst."], "search": "At each count the learned potential PET-MAD began 80 to 96 relaxations, of ordered and random arrangements and of changes to the lowest. Another learned potential also ranked the lowest, with short anneals. DFT relaxed up to 7 of each count, and a lower one may exist.", "reaction": "NH3(g) → NH* + H2(g)", "how_to_read": "A further copy's energy is the mean for those added since the row before. Structures have z from the clean slab's highest atom. Distances between copies leave out H. Only the last listed copy vibrates, with everything else still, and it needn't be a typical one.", "clean_face_in_rev-vdW-DF2": {"sides_Å": [[9.98, 0.0], [-3.33, 9.41]], "repeats_of_its_smallest_cell": 8, "work_function_eV": 4.89, "highest_atoms_Å": "Al 5.82 4.70 -2.10; Al 0.83 4.70 -2.10; Al 4.16 2.35 -2.10; Al 7.48 0.00 -2.10; Al 9.15 2.35 -2.10; Al 2.49 0.00 -2.10; Al 2.49 7.06 -2.10; Al 7.48 7.06 -2.10; Ni 4.99 7.06 -2.13; Ni 0.00 7.06 -2.13; Ni 3.33 4.70 -2.13; Ni 6.65 2.35 -2.13; Ni 8.32 4.70 -2.13; Ni 1.66 2.35 -2.13; Ni 4.99 0.00 -2.13; Ni 9.98 0.00 -2.13; Al 4.16 5.88 0.00; Al -0.83 5.88 0.00; Al 2.49 3.53 0.00; Al 5.82 1.18 0.00; Al 7.48 3.53 0.00; Al 0.83 1.18 0.00; Al 0.83 8.23 0.00; Al 5.82 8.23 0.00; Ni 6.65 5.88 -0.18; Ni 1.66 5.88 -0.18; Ni 4.99 3.53 -0.18; Ni 8.32 1.18 -0.18; Ni 0.00 3.53 -0.18; Ni 3.33 1.18 -0.18; Ni 3.33 8.23 -0.18; Ni -1.66 8.23 -0.18"}, "layers": [{"copies": 1, "per_nm²": 1.1, "each_further_copy_eV": {"rev-vdW-DF2": -0.32, "r²SCAN+rVV10": -0.35, "optB88-vdW": -0.42, "RPBE": 0.18, "range": "0.60 eV, 189% of their mean size (0.10 eV without RPBE)", "signs": "differ, but only by RPBE's"}, "in_rev-vdW-DF2": {"copies_by_their_bonds": {"N to 2 Al and 1 Ni": 1}, "bonds_to_the_slab_Å": {"N–Al": "1.89", "N–Ni": "1.98"}, "mean_bader_charge_e": -1.36, "work_function_eV": 4.58, "largest_move_of_a_slab_atom_Å": 0.17, "the_last_copy's_wavenumbers_cm-1": "325 471 507 692 799 3400", "structure_Å": "N 0.52 6.69 1.08; H 0.68 6.58 2.08"}}, {"copies": 4, "per_nm²": 4.3, "each_further_copy_eV": {"rev-vdW-DF2": -0.43, "r²SCAN+rVV10": -0.5, "optB88-vdW": -0.56, "RPBE": 0.13, "range": "0.69 eV, 170% of their mean size (0.13 eV without RPBE)", "signs": "differ, but only by RPBE's"}, "mean_of_all_copies_eV": {"rev-vdW-DF2": -0.4, "r²SCAN+rVV10": -0.46, "optB88-vdW": -0.52, "RPBE": 0.14}, "in_rev-vdW-DF2": {"copies_by_their_bonds": {"N to 2 Al and 1 Ni": 4}, "bonds_to_the_slab_Å": {"N–Al": "1.85", "N–Ni": "1.95"}, "to_the_nearest_other_copy_Å": "2.88", "mean_bader_charge_e": -1.39, "work_function_eV": 3.96, "largest_move_of_a_slab_atom_Å": 0.25, "the_last_copy's_wavenumbers_cm-1": "376 523 593 700 765 3395", "structure_Å": "N 0.64 6.60 1.09; H 0.88 6.43 2.07; N 2.30 8.96 1.09; H 2.54 8.79 2.07; N -1.02 4.25 1.09; H -0.78 4.08 2.07; N 7.29 1.90 1.09; H 7.53 1.73 2.07"}}, {"copies": 6, "per_nm²": 6.4, "each_further_copy_eV": {"rev-vdW-DF2": -0.46, "r²SCAN+rVV10": -0.44, "optB88-vdW": -0.57, "RPBE": -0.04, "range": "0.53 eV, 140% of their mean size (0.13 eV without RPBE)", "signs": "agree"}, "mean_of_all_copies_eV": {"rev-vdW-DF2": -0.42, "r²SCAN+rVV10": -0.46, "optB88-vdW": -0.54, "RPBE": 0.08}, "in_rev-vdW-DF2": {"copies_by_their_bonds": {"N to 2 Al and 1 Ni": 6}, "bonds_to_the_slab_Å": {"N–Al": "1.85 to 1.90", "N–Ni": "1.97 to 1.99"}, "to_the_nearest_other_copy_Å": "3.00 to 3.23", "mean_bader_charge_e": -1.39, "work_function_eV": 3.47, "largest_move_of_a_slab_atom_Å": 0.35, "the_last_copy's_wavenumbers_cm-1": "332 476 531 662 749 3402", "structure_Å": "N -0.96 4.36 1.15; H -0.64 4.22 2.11; N -2.78 8.87 1.14; H -2.62 8.67 2.13; N 2.23 8.83 1.12; H 2.41 8.63 2.11; N 7.32 1.89 1.15; H 7.62 1.66 2.10; N 2.34 1.98 1.14; H 2.61 1.84 2.12; N 2.84 5.16 1.14; H 2.63 5.35 2.13"}}, {"copies": 8, "per_nm²": 8.5, "each_further_copy_eV": {"rev-vdW-DF2": -0.5, "r²SCAN+rVV10": -0.5, "optB88-vdW": -0.63, "RPBE": 0.0, "range": "0.63 eV, 155% of their mean size (0.13 eV without RPBE)", "signs": "too near zero to tell"}, "mean_of_all_copies_eV": {"rev-vdW-DF2": -0.44, "r²SCAN+rVV10": -0.47, "optB88-vdW": -0.56, "RPBE": 0.06}, "in_rev-vdW-DF2": {"copies_by_their_bonds": {"N to 2 Al and 1 Ni": 8}, "bonds_to_the_slab_Å": {"N–Al": "1.88", "N–Ni": "1.98"}, "to_the_nearest_other_copy_Å": "3.25", "mean_bader_charge_e": -1.4, "work_function_eV": 3.23, "largest_move_of_a_slab_atom_Å": 0.23, "the_last_copy's_wavenumbers_cm-1": "336 505 525 666 757 3382", "structure_Å": "N -2.71 8.97 1.17; H -2.44 8.78 2.14; N 7.27 1.92 1.17; H 7.54 1.73 2.14; N 0.61 6.62 1.17; H 0.88 6.43 2.14; N 4.37 0.44 1.17; H 4.10 0.63 2.14; N 1.04 2.79 1.17; H 0.77 2.98 2.14; N 7.69 5.14 1.17; H 7.42 5.34 2.14; N 4.37 7.50 1.17; H 4.10 7.69 2.14; N 3.94 4.27 1.17; H 4.21 4.08 2.14"}}, {"copies": 10, "per_nm²": 10.7, "mean_of_all_copies_eV": {"rev-vdW-DF2": -0.24, "r²SCAN+rVV10": -0.28, "optB88-vdW": -0.38, "RPBE": 0.28}, "in_rev-vdW-DF2": {"copies_by_their_bonds": {"N to 2 Al and 1 Ni": 8, "N to 2 Al and 2 Ni": 2}, "bonds_to_the_slab_Å": {"N–Al": "1.82 to 1.92", "N–Ni": "1.98 to 2.20"}, "to_the_nearest_other_copy_Å": "2.84 to 3.02", "mean_bader_charge_e": -1.42, "work_function_eV": 3.19, "largest_move_of_a_slab_atom_Å": 1.46, "the_last_copy_is_bonded": "N to 2 Al and 1 Ni", "the_last_copy's_wavenumbers_cm-1": "327 532 551 682 767 3381", "structure_Å": "N 6.97 5.98 1.60; H 6.54 5.20 2.09; N 8.64 1.28 1.60; H 8.21 0.49 2.10; N -0.87 4.13 1.44; H -0.20 4.04 2.21; N -2.53 8.83 1.44; H -1.86 8.74 2.21; N 5.98 2.96 1.27; H 5.43 3.03 2.13; N 4.31 7.66 1.27; H 3.77 7.74 2.13; N -0.12 7.07 0.90; H -0.03 7.26 1.91; N 1.54 2.36 0.90; H 1.64 2.56 1.92; N 2.64 5.17 1.11; H 2.39 5.28 2.10; N 0.98 9.88 1.11; H 0.73 9.98 2.10"}}, {"copies": 12, "per_nm²": 12.8, "mean_of_all_copies_eV": {"rev-vdW-DF2": -0.09, "r²SCAN+rVV10": -0.17, "optB88-vdW": -0.19, "RPBE": 0.48}, "in_rev-vdW-DF2": {"copies_by_their_bonds": {"N to 2 Al and 1 Ni": 8, "N to 2 Al and 2 Ni": 4}, "bonds_to_the_slab_Å": {"N–Al": "1.78 to 2.37", "N–Ni": "1.94 to 1.97"}, "to_the_nearest_other_copy_Å": "2.69 to 2.95", "mean_bader_charge_e": -1.35, "work_function_eV": 3.09, "largest_move_of_a_slab_atom_Å": 0.97, "the_last_copy_is_bonded": "N to 2 Al and 2 Ni", "the_last_copy's_wavenumbers_cm-1": "349 452 562 569 764 3376", "structure_Å": "N -0.48 7.37 1.09; H -0.77 7.58 2.05; N 7.54 -0.04 0.65; H 7.54 -0.04 1.68; N 3.86 4.21 1.26; H 4.12 3.73 2.12; N -2.79 8.91 1.26; H -2.54 8.43 2.12; N 0.88 4.67 0.65; H 0.89 4.67 1.68; N 5.63 6.72 1.26; H 6.17 6.63 2.12; N 7.86 5.05 1.09; H 7.56 5.25 2.05; N 4.53 0.34 1.09; H 4.24 0.56 2.05; N 6.18 2.67 1.09; H 5.89 2.88 2.05; N 2.31 2.01 1.26; H 2.84 1.93 2.12; N 9.23 2.30 1.27; H 8.72 2.65 2.09; N 2.57 7.00 1.27; H 2.08 7.35 2.09"}}, {"copies": 13, "per_nm²": 13.8, "mean_of_all_copies_eV": {"rev-vdW-DF2": 0.08, "r²SCAN+rVV10": 0.01, "optB88-vdW": -0.02, "RPBE": 0.67}, "in_rev-vdW-DF2": {"copies_by_their_bonds": {"N to 2 Al and 1 Ni": 8, "N to 2 Al and 2 Ni": 4, "H to 1 Ni; N to 2 Al and 4 Ni": 1}, "bonds_to_the_slab_Å": {"H–Ni": "1.80", "N–Al": "1.78 to 2.46", "N–Ni": "1.93 to 2.28"}, "to_the_nearest_other_copy_Å": "2.70 to 2.94", "copies_under_a_slab_atom": 1, "mean_bader_charge_e": -1.34, "work_function_eV": 3.04, "largest_move_of_a_slab_atom_Å": 1.16, "the_last_copy_is_bonded": "H to 1 Ni; N to 2 Al and 4 Ni", "the_last_copy's_wavenumbers_cm-1": "321 364 541 760 1099 2002", "structure_Å": "N -0.41 7.39 1.19; H -0.60 7.89 2.05; N 7.78 4.91 1.27; H 7.24 4.90 2.13; N 5.59 6.59 1.15; H 5.92 6.36 2.08; N -2.71 8.97 1.16; H -2.36 8.72 2.08; N 0.94 4.59 1.37; H 1.42 4.26 2.21; N 2.60 6.96 0.67; H 2.62 6.98 1.70; N -0.74 2.25 0.69; H -0.75 2.20 1.73; N 4.54 0.14 1.38; H 3.99 0.24 2.23; N 6.30 2.66 1.36; H 6.02 3.13 2.22; N 7.60 -0.11 1.27; H 8.06 -0.42 2.13; N 2.34 1.80 1.16; H 2.61 1.57 2.12; N 4.03 4.24 1.16; H 4.34 4.06 2.12; N 9.57 5.43 -0.86; H 9.13 6.44 -0.83"}}], "denser_layers": "With 14 copies DFT's relaxations left no such layer: one of the slab's atoms left its site (2 starts). So the last row is where the search ended, and a real layer may saturate before or after it.", "unevenness": "In rev-vdW-DF2 these counts lie above patches of a thinner and a denser layer: 4 (0.16 eV a cell). Either the copies gather into islands, or the denser layer rebuilds the face, or the cell or the search missed a lower arrangement.", "lower_structures": ["In rev-vdW-DF2, with 13 in the cell, a start in which one of the slab's atoms left its site ended 0.86 eV a cell lower, so that layer is at best metastable."], "whether_the_methods_agree_on_further_copies": {"margin_eV": 0.05, "on_each_member's_sign": {"agree": 0, "disagree": 2, "too_close_to_tell": 2}, "on_each_pair's_order": {"agree": 3, "disagree": 1, "too_close_to_tell": 2}}, "doubts": ["Some of these results are doubtful; see the notes after them."], "notes_on_the_results": {"doubts": ["With 10, 12, 13 in the cell, atoms of the slab move by up to 1.5 Å, which the listed structures don't show. So those energies include a lifting of atoms or a rebuilding of the face, which wasn't searched for itself. They can lie several eV a cell above the lowest, so no further copy's energy is listed between such a row and the next."]}, "run_times": ["a search for a fragment's layers with the learned potential PET-MAD (96 atoms): 1,318 s on 16 vCPUs (AMD EPYC).", "anneals by molecular dynamics, and relaxations with a learned potential, and not DFT, 8 runs (66 to 92 atoms): 81 to 101 s each on one shared H100.", "relaxations with a learned potential, and not DFT, 8 runs (66 to 92 atoms): 1 to 2 s each on one shared H100.", "rev-vdW-DF2 relaxation of a slab in our DFT code, 32 runs (64 to 92 atoms): 21 to 149 s each on 16 vCPUs (AMD EPYC).", "rev-vdW-DF2 single point on a slab in our DFT code, with a search for lower electronic states, 9 runs (64 to 90 atoms): 11 to 247 s each on 16 vCPUs (AMD EPYC).", "r²SCAN+rVV10 single point on a slab in our DFT code, with a search for lower electronic states, 8 runs (64 to 90 atoms): 71 to 92 s each on 16 vCPUs (AMD EPYC).", "optB88-vdW single point on a slab in our DFT code, with a search for lower electronic states, 8 runs (64 to 90 atoms): 18 to 40 s each on 16 vCPUs (AMD EPYC).", "RPBE single point on a slab in our DFT code, with a search for lower electronic states, 8 runs (64 to 90 atoms): 17 to 27 s each on 16 vCPUs (AMD EPYC).", "rev-vdW-DF2 force constants of an adsorbate by finite differences in our DFT code, 7 runs (66 to 90 atoms): 96 to 146 s each on 16 vCPUs (AMD EPYC)."]}